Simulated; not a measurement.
{"material": "Pd(111) on Al₂O₃(11−20) (corundum structure)", "family": "metal films on oxides and halides", "design": {"metal": "Pd(111)", "substrate": "Al2O3(11-20)"}, "interface": "Pd(111) on Al₂O₃(11−20) (corundum structure)", "metal_structure": "fcc", "model": "A clean film on a clean face, at 0 K. It is strained to a common cell with at least six of its atoms to a layer, and never to a smaller one or a multiple of that, even where the two lattices match, so it usually meets the face at many different sites. The work of adhesion is the work to part them, or twice the metal's surface energy if that is less. The contact angle follows from it by the Young–Dupré equation.", "method": "r²SCAN+rVV10 with PAW at 450 eV, in the DFT code. The learned potential PET-MAD searched for the face's reconstruction and the film's placing, and DFT relaxed the lowest that it found, with the ceramic's lower half held and the film's outer layers rigid. There is no dipole correction. Each material's crystal and surface energy, and an insulator's band edges, were calculated once beforehand, and aren't among this design's timed runs.", "check_against_measurements": {"summary": "The work of adhesion was compared with published wetting, mostly read at second hand (Harding 1970, Ogino 1973, Li 1992, Gladkikh 2015, and others). Nearly all is of liquid drops, whose works were divided by 0.78, the median ratio of the liquids' measured tensions to the calculated surface energies. On 46 pairs, changes were 0.73 J/m² off, against 0.84 for predicting none, but changes of substrate alone were no better than predicting none, and Fe, Co and Ni on silica came out about 1 J/m² too low. So the least change is supported only for a change of metal. A single contact angle, fitted to all pairs, does better, at 0.60. Pairs that reacted in the laboratory were left out, though some are allowed here, such as Ti on MgO. The angle was not scored, and the height and the barrier are unchecked. Three pairs that were found later, on Y₂O₃ and BaTiO₃, were missed by 0.4 to 0.6 J/m², and leave those figures nearly as they are. Only 16 of the listed crystals were compared, so the rest are unchecked, as are films of Sb, Bi and compounds.", "properties": {"work of adhesion": {"bar": "missed, with an error in a change of 0.73 J/m² where at most 0.45 was allowed, and 73% of signs right where 80% were needed", "least_change_taken_as_resolved": "0.8 J/m²"}}, "failed": {"a work of adhesion's change between two substrates": "an error in a change of 0.68 J/m², against a bar of 0.45 and 0.60 for predicting no change"}}, "work_of_adhesion_J_per_m2": 1.23, "work_to_part_J_per_m2": 1.23, "work_to_part_before_sides_relax_J_per_m2": 1.63, "work_to_part_by_PET_MAD_J_per_m2": 0.81, "given_back_as_sides_relax_J_per_m2": {"film": 0.08, "ceramic": 0.32}, "contact_angle_degrees": 111, "metal_surface_energy_J_per_m2": 1.89, "ceramic_surface_energy_mean_of_both_faces_J_per_m2": 2.51, "first_layer_above_highest_ceramic_atom_angstrom": 1.83, "first_layer_to_nearest_ceramic_atom": {"Pd–O": {"least_angstrom": 2.19, "mean_angstrom": 2.45, "film_atoms": 11, "film_atoms_near_the_least": 8, "near_means_within_angstrom": 0.35}, "Pd–Al": {"least_angstrom": 2.69, "mean_angstrom": 2.94, "film_atoms": 11, "film_atoms_near_the_least": 8, "near_means_within_angstrom": 0.35}}, "in_the_top_angstrom_of_a_cell_of_the_bare_face": "3 O and 4 Al", "area_angstrom2": 71.2, "film_principal_strains": [0.0382, -0.0497], "angle_as_laid_between_film_shortest_in_plane_bond_and_face_shortest_repeat_degrees": 13.0, "k_mesh": [4, 3, 1], "electron_barrier_with_HSE06_edges_eV": 3.75, "ceramic_HSE06_gap_on_its_mesh_eV": 8.16, "barrier_range_over_the_middle_atoms_eV": 0.31, "barrier_definition": "The bulk's HSE06 conduction edge, lined up on the electrostatic potential at the slab's middle atoms, less the slab's r²SCAN+rVV10 Fermi level. The range is the span of those atoms' line-ups. That span is between single sites of a thin, relaxed slab, and isn't the mean's error. In 173 test designs the innermost atoms alone moved the mean by at most about 0.25 eV.", "bulk_HSE06_and_r2SCAN_edges_seconds_on_16_CPUs": 27, "structure_relaxed_by_PET_MAD": {"cell_angstrom": [[-6.986, 0.0, 0.0], [-1.041, -10.188, 0.0], [0.0, 0.0, 28.579]], "elements": ["O", "O", "O", "O", "O", "O", "Al", "Al", "Al", "Al", "Al", "Al", "Al", "Al", "O", "O", "O", "O", "O", "O", "O", "O", "O", "O", "O", "O", "Al", "Al", "Al", "Al", "Al", "Al", "Al", "Al", "O", "O", "O", "O", "O", "O", "O", "O", "O", "O", "O", "O", "Al", "Al", "Al", "Al", "Al", "Al", "Al", "Al", "O", "O", "O", "O", "O", "O", "O", "O", "O", "O", "O", "O", "Al", "Al", "Al", "Al", "Al", "Al", "Al", "Al", "O", "O", "O", "O", "O", "O", "Pd", "Pd", "Pd", "Pd", "Pd", "Pd", "Pd", "Pd", "Pd", "Pd", "Pd", "Pd", "Pd", "Pd", "Pd", "Pd", "Pd", "Pd", "Pd", "Pd", "Pd", "Pd", "Pd", "Pd", "Pd", "Pd", "Pd", "Pd", "Pd", "Pd", "Pd", "Pd", "Pd", "Pd", "Pd", "Pd", "Pd", "Pd", "Pd", "Pd", "Pd", "Pd", "Pd", "Pd"], "positions_angstrom": [[-2.269, -5.097, 5.5], [-1.748, -0.003, 5.5], [-4.524, -3.286, 5.752], [-5.044, -8.379, 5.752], [-6.476, -1.809, 5.753], [-6.997, -6.903, 5.753], [-2.913, -3.767, 6.387], [-3.434, -8.861, 6.387], [-1.103, -1.332, 6.388], [-1.623, -6.426, 6.388], [-4.738, -1.608, 6.476], [-5.259, -6.702, 6.476], [-6.262, -3.488, 6.475], [-6.782, -8.582, 6.475], [-1.038, -3.317, 7.044], [-1.558, -8.411, 7.044], [-2.978, -1.778, 7.046], [-3.499, -6.872, 7.046], [-5.76, -5.094, 7.277], [-5.24, -0.0, 7.277], [-5.5, -2.548, 7.971], [-6.021, -7.641, 7.971], [-0.75, -0.761, 8.097], [-1.271, -5.855, 8.097], [-3.264, -4.333, 8.097], [-3.785, -9.427, 8.097], [-6.073, -1.021, 8.82], [-6.594, -6.115, 8.82], [-4.927, -4.073, 8.821], [-5.447, -9.167, 8.821], [-1.46, -4.03, 8.76], [-1.98, -9.124, 8.76], [-2.555, -1.064, 8.76], [-3.076, -6.158, 8.76], [-6.75, -4.314, 9.521], [-7.271, -9.407, 9.521], [-4.249, -0.78, 9.521], [-4.77, -5.874, 9.521], [-2.007, -2.547, 9.713], [-2.527, -7.641, 9.713], [-2.27, -5.096, 10.284], [-1.745, -0.0, 10.283], [-4.516, -3.332, 10.483], [-5.035, -8.426, 10.488], [-6.485, -1.76, 10.484], [-7.007, -6.853, 10.489], [-2.833, -3.598, 11.185], [-3.347, -8.692, 11.194], [-1.183, -1.497, 11.186], [-1.711, -6.59, 11.198], [-4.684, -1.497, 11.18], [-5.216, -6.587, 11.191], [-6.319, -3.594, 11.177], [-6.827, -8.691, 11.187], [-1.021, -3.316, 11.877], [-1.526, -8.411, 11.887], [-2.994, -1.782, 11.877], [-3.529, -6.875, 11.893], [-5.774, -5.086, 12.084], [-5.221, -0.002, 12.085], [-5.499, -2.546, 12.71], [-6.022, -7.64, 12.732], [-0.768, -0.788, 12.946], [-1.329, -5.878, 12.941], [-3.246, -4.313, 12.939], [-3.726, -9.414, 12.928], [-5.989, -1.041, 13.652], [-6.577, -6.135, 13.676], [-5.013, -4.069, 13.62], [-5.466, -9.159, 13.644], [-1.444, -3.972, 13.52], [-1.914, -9.062, 13.542], [-2.571, -1.134, 13.52], [-3.142, -6.234, 13.556], [-6.819, -4.352, 14.217], [-7.262, -9.476, 14.225], [-4.175, -0.739, 14.217], [-4.78, -5.808, 14.23], [-2.008, -2.553, 14.431], [-2.536, -7.656, 14.434], [-6.588, -12.663, 16.118], [-8.565, -14.531, 16.336], [-8.235, -17.243, 16.201], [-6.999, -9.848, 16.37], [-11.118, -13.605, 16.228], [-10.636, -16.35, 16.312], [-10.468, -19.134, 16.333], [-9.031, -11.709, 16.238], [-6.106, -15.524, 16.376], [-12.904, -18.315, 16.172], [-11.536, -10.816, 16.342], [-6.054, -11.256, 18.576], [-8.094, -13.083, 18.568], [-7.721, -15.883, 18.594], [-7.39, -18.642, 18.576], [-10.568, -12.172, 18.571], [-10.174, -14.941, 18.54], [-9.815, -17.727, 18.602], [-8.5, -10.333, 18.549], [-12.624, -14.012, 18.521], [-12.259, -16.837, 18.596], [-11.968, -19.597, 18.575], [-5.458, -9.79, 20.832], [-7.553, -11.642, 20.832], [-7.202, -14.421, 20.832], [-6.851, -17.199, 20.832], [-9.998, -10.716, 20.832], [-9.647, -13.495, 20.832], [-9.296, -16.273, 20.832], [-8.945, -19.052, 20.832], [-12.093, -12.568, 20.832], [-11.742, -15.347, 20.832], [-11.391, -18.126, 20.832], [-6.62, -12.877, 23.079], [-8.715, -14.73, 23.079], [-8.364, -17.508, 23.079], [-6.972, -10.099, 23.079], [-11.161, -13.803, 23.079], [-10.81, -16.582, 23.079], [-10.459, -19.36, 23.079], [-9.066, -11.951, 23.079], [-6.269, -15.656, 23.079], [-12.904, -18.434, 23.079], [-11.512, -11.025, 23.079]]}, "structure_relaxed_by_DFT": {"cell_angstrom": [[-6.986, 0.0, 0.0], [-1.041, -10.188, 0.0], [0.0, 0.0, 28.579]], "elements": ["O", "O", "O", "O", "O", "O", "Al", "Al", "Al", "Al", "Al", "Al", "Al", "Al", "O", "O", "O", "O", "O", "O", "O", "O", "O", "O", "O", "O", "Al", "Al", "Al", "Al", "Al", "Al", "Al", "Al", "O", "O", "O", "O", "O", "O", "O", "O", "O", "O", "O", "O", "Al", "Al", "Al", "Al", "Al", "Al", "Al", "Al", "O", "O", "O", "O", "O", "O", "O", "O", "O", "O", "O", "O", "Al", "Al", "Al", "Al", "Al", "Al", "Al", "Al", "O", "O", "O", "O", "O", "O", "Pd", "Pd", "Pd", "Pd", "Pd", "Pd", "Pd", "Pd", "Pd", "Pd", "Pd", "Pd", "Pd", "Pd", "Pd", "Pd", "Pd", "Pd", "Pd", "Pd", "Pd", "Pd", "Pd", "Pd", "Pd", "Pd", "Pd", "Pd", "Pd", "Pd", "Pd", "Pd", "Pd", "Pd", "Pd", "Pd", "Pd", "Pd", "Pd", "Pd", "Pd", "Pd", "Pd", "Pd"], "positions_angstrom": [[-2.269, -5.097, 5.5], [-1.748, -0.003, 5.5], [-4.524, -3.286, 5.752], [-5.044, -8.379, 5.752], [-6.476, -1.809, 5.753], [-6.997, -6.903, 5.753], [-2.913, -3.767, 6.387], [-3.434, -8.861, 6.387], [-1.103, -1.332, 6.388], [-1.623, -6.426, 6.388], [-4.738, -1.608, 6.476], [-5.259, -6.702, 6.476], [-6.262, -3.488, 6.475], [-6.782, -8.582, 6.475], [-1.038, -3.317, 7.044], [-1.558, -8.411, 7.044], [-2.978, -1.778, 7.046], [-3.499, -6.872, 7.046], [-5.76, -5.094, 7.277], [-5.24, -0.0, 7.277], [-5.5, -2.548, 7.971], [-6.021, -7.641, 7.971], [-0.75, -0.761, 8.097], [-1.271, -5.855, 8.097], [-3.264, -4.333, 8.097], [-3.785, -9.427, 8.097], [-6.073, -1.021, 8.82], [-6.594, -6.115, 8.82], [-4.927, -4.073, 8.821], [-5.447, -9.167, 8.821], [-1.46, -4.03, 8.76], [-1.98, -9.124, 8.76], [-2.555, -1.064, 8.76], [-3.076, -6.158, 8.76], [-6.75, -4.314, 9.521], [-7.271, -9.407, 9.521], [-4.249, -0.78, 9.521], [-4.77, -5.874, 9.521], [-2.007, -2.547, 9.713], [-2.527, -7.641, 9.713], [-2.268, -5.096, 10.276], [-1.745, -0.001, 10.274], [-4.511, -3.327, 10.469], [-5.032, -8.426, 10.478], [-6.489, -1.764, 10.473], [-7.01, -6.855, 10.479], [-2.83, -3.601, 11.186], [-3.346, -8.694, 11.194], [-1.186, -1.497, 11.186], [-1.711, -6.592, 11.2], [-4.683, -1.502, 11.177], [-5.217, -6.591, 11.193], [-6.32, -3.589, 11.168], [-6.824, -8.691, 11.186], [-1.018, -3.317, 11.867], [-1.526, -8.414, 11.873], [-2.994, -1.786, 11.867], [-3.526, -6.878, 11.886], [-5.766, -5.081, 12.05], [-5.227, -0.009, 12.062], [-5.496, -2.55, 12.688], [-6.023, -7.642, 12.707], [-0.769, -0.791, 12.919], [-1.324, -5.879, 12.924], [-3.242, -4.316, 12.913], [-3.731, -9.428, 12.903], [-5.988, -1.041, 13.628], [-6.584, -6.16, 13.696], [-5.016, -4.099, 13.562], [-5.467, -9.158, 13.638], [-1.435, -3.984, 13.508], [-1.913, -9.084, 13.518], [-2.578, -1.135, 13.511], [-3.13, -6.238, 13.554], [-6.802, -4.357, 14.188], [-7.262, -9.478, 14.196], [-4.185, -0.745, 14.197], [-4.777, -5.821, 14.196], [-2.002, -2.557, 14.41], [-2.532, -7.678, 14.4], [-6.565, -12.616, 16.111], [-8.538, -14.466, 16.315], [-8.228, -17.201, 16.171], [-6.951, -9.788, 16.346], [-11.096, -13.556, 16.205], [-10.619, -16.262, 16.284], [-10.436, -19.062, 16.309], [-8.995, -11.634, 16.188], [-6.101, -15.475, 16.337], [-12.883, -18.272, 16.1], [-11.491, -10.76, 16.317], [-6.041, -11.236, 18.539], [-8.095, -13.059, 18.531], [-7.728, -15.858, 18.556], [-7.393, -18.63, 18.541], [-10.554, -12.15, 18.528], [-10.179, -14.91, 18.517], [-9.819, -17.7, 18.556], [-8.492, -10.307, 18.505], [-12.628, -13.995, 18.481], [-12.268, -16.821, 18.543], [-11.963, -19.575, 18.53], [-5.468, -9.804, 20.78], [-7.563, -11.656, 20.78], [-7.212, -14.435, 20.78], [-6.861, -17.213, 20.78], [-10.009, -10.73, 20.78], [-9.658, -13.508, 20.78], [-9.306, -16.287, 20.78], [-8.955, -19.066, 20.78], [-12.103, -12.582, 20.78], [-11.752, -15.361, 20.78], [-11.401, -18.139, 20.78], [-6.631, -12.891, 23.027], [-8.725, -14.743, 23.027], [-8.374, -17.522, 23.027], [-6.982, -10.112, 23.027], [-11.171, -13.817, 23.027], [-10.82, -16.596, 23.027], [-10.469, -19.374, 23.027], [-9.076, -11.965, 23.027], [-6.28, -15.67, 23.027], [-12.914, -18.448, 23.027], [-11.522, -11.039, 23.027]]}, "run_times": ["search of a film's placings with PET-MAD (124 atoms): 92 s on 16 vCPUs (Intel Xeon).", "r²SCAN+rVV10 relaxation of a slab, 5 runs (44 to 124 atoms): 53 to 452 s each on 16 vCPUs (AMD EPYC, Intel Xeon).", "r²SCAN+rVV10 levels of a slab (124 atoms): 223 s on 16 vCPUs (Intel Xeon)."]}